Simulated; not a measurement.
{"formula": "UOBr3", "space_group": "P4_2/mnm", "property": "phonon spectrum", "method": {"name": "harmonic phonons by finite displacements in r²SCAN+rVV10", "program": "The DFT code for the forces and phonopy 4.13 for the interpolation, with our own scripts for the force constants and sums", "known_error": "In our tests of r²SCAN on magnetic insulators, mostly with a U, the highest optical frequency at Γ, without any longitudinal shift, was typically 1% from the measured one and at worst 35% (17 crystals), and the entropy, which lacks the spins' part, up to 22% too low (4)."}, "notes": ["The force constants are from frozen waves at 6 distinct wavevectors, on a superlattice that is at least 8 Å across.", "Its magnetic state has less symmetry than its space group, as has any distortion that comes with it, which can split modes, and where it makes two kinds of one named point, the softer is listed.", "The LO–TO splitting is from Born charges and ε∞ found by perturbation theory with PBEsol+U, on the crystal as relaxed in PBEsol+U, with a U of 4 eV on uranium, so the longitudinal modes and the highest frequency are less sure than the rest.", "The optical frequencies at Γ are without the shift of the longitudinal modes.", "The sums over the modes are given whether or not the crystal survives to each temperature, and leave out anharmonicity, thermal expansion and the spins' part.", "An instability between the calculated wavevectors could be missed, as could a weak one to a uniform strain.", "The Debye temperature is that of a Debye spectrum with the same mean frequency, and can lie far from the usual one, which rests on the sound waves.", "The dispersion's lines are in the reciprocal axes of the conventional cell, and run from Γ up to the wave that doubles the primitive cell. A point with * is interpolated, which is least sure for the lowest branches, and can make a real mode imaginary. At ζ = 0 the longitudinal modes have their shift for that direction. On a superlattice under 10 Å across, a low mode with * can be off by half or more, as one was in our test of HfVGe.", "The vibrations are calculated without spin–orbit coupling, which can shift them with such heavy atoms.", "The remaining notes are on the crystal's structure and ground state.", "A partly filled 5f shell has several states in r²SCAN, and a calculation can end in one that is up to 0.1 eV per atom above the lowest, with another gap and another ranking of the magnetic orders.", "The ground state's moments on uranium are the spins alone, without the orbital moments that spin–orbit coupling brings. The real moments on uranium, and their order, may be quite different, or they may vanish.", "r²SCAN puts the filled 5f levels of uranium too high and the empty ones too low, so the real gap may be much wider than r²SCAN's, as it was by 1.5 to 2 eV in our tests of three dioxides.", "With spin–orbit coupling a gap in r²SCAN+rVV10 is usually too narrow, so it needn't be nearer the real one than the gap without.", "r²SCAN+rVV10 can choose the wrong magnetic order, or give one to a crystal that really has none."], "caution": "Some of these results are doubtful; see the notes after them.", "values": {"has_imaginary_modes": false, "highest_frequency_cm-1": 687, "optical_frequencies_at_gamma_cm-1": [13, 27, 27, 27, 33, 33, 33, 43, 47, 49, 49, 52, 57, 58, 58, 59, 60, 61, 61, 63, 64, 64, 66, 66, 70, 70, 72, 75, 79, 126, 127, 151, 151, 161, 161, 161, 161, 202, 205, 206, 206, 210, 210, 212, 212, 223, 227, 227, 241, 241, 241, 242, 249, 419, 419, 419, 419], "highest_longitudinal_frequency_at_gamma_cm-1": 687, "frequencies_at_zone_boundary_cm-1": {"X": [14, 14, 17, 17, 23, 23, 29, 29, 34, 34, 44, 44, 51, 51, 54, 54, 58, 58, 58, 58, 61, 61, 62, 62, 65, 65, 69, 69, 70, 70, 77, 77, 127, 127, 152, 152, 161, 161, 163, 163, 204, 204, 206, 206, 210, 210, 212, 212, 226, 226, 232, 232, 247, 247, 250, 250, 419, 419, 419, 419], "M": [18, 18, 20, 20, 27, 27, 27, 27, 31, 31, 47, 47, 50, 50, 56, 56, 57, 57, 58, 58, 60, 60, 61, 61, 64, 64, 69, 69, 71, 71, 77, 77, 127, 127, 152, 152, 161, 161, 161, 161, 204, 204, 205, 205, 210, 210, 212, 212, 224, 224, 230, 230, 248, 248, 252, 252, 419, 419, 419, 419], "R": [40, 40, 40, 40, 45, 45, 48, 48, 50, 50, 52, 52, 55, 55, 57, 57, 58, 58, 65, 65, 67, 67, 69, 69, 70, 70, 81, 81, 124, 124, 127, 127, 150, 150, 156, 156, 189, 189, 192, 192, 192, 192, 194, 194, 212, 212, 215, 215, 217, 217, 221, 221, 243, 243, 246, 246, 597, 597, 657, 657], "Z": [40, 40, 41, 41, 42, 42, 46, 46, 50, 50, 52, 52, 58, 58, 60, 60, 61, 61, 62, 62, 67, 67, 68, 68, 68, 68, 81, 81, 124, 124, 127, 127, 150, 150, 156, 156, 189, 189, 192, 192, 192, 192, 194, 194, 211, 211, 216, 216, 217, 217, 221, 221, 243, 243, 246, 246, 596, 596, 659, 659], "A": [40, 40, 41, 41, 43, 43, 49, 49, 50, 50, 53, 53, 53, 53, 55, 55, 62, 62, 62, 62, 63, 63, 71, 71, 72, 72, 81, 81, 124, 124, 127, 127, 150, 150, 156, 156, 189, 189, 192, 192, 192, 192, 194, 194, 212, 212, 215, 215, 216, 216, 221, 221, 243, 243, 246, 246, 598, 598, 656, 656]}, "dispersion_cm-1": {"(ζ, 0, 0)": {"ζ = 0": [0, 0, 0, 13, 27, 27, 27, 33, 33, 33, 43, 47, 49, 49, 52, 57, 58, 58, 59, 60, 61, 61, 63, 64, 64, 66, 67, 70, 70, 72, 75, 79, 126, 127, 151, 152, 161, 161, 161, 165, 202, 205, 206, 206, 210, 210, 212, 212, 223, 227, 236, 241, 241, 242, 249, 253, 419, 419, 419, 419], "ζ = 1/4*": [8, 9, 12, 16, 24, 26, 27, 32, 33, 33, 44, 46, 49, 53, 53, 56, 56, 57, 60, 60, 61, 61, 62, 62, 65, 66, 67, 70, 70, 71, 76, 78, 126, 127, 152, 152, 160, 161, 161, 164, 203, 204, 206, 206, 210, 210, 212, 212, 224, 227, 233, 235, 245, 246, 249, 252, 419, 419, 419, 419], "ζ = 1/2": [14, 14, 17, 17, 23, 23, 29, 29, 34, 34, 44, 44, 51, 51, 54, 54, 58, 58, 58, 58, 61, 61, 62, 62, 65, 65, 69, 69, 70, 70, 77, 77, 127, 127, 152, 152, 161, 161, 163, 163, 204, 204, 206, 206, 210, 210, 212, 212, 226, 226, 232, 232, 247, 247, 250, 250, 419, 419, 419, 419]}, "(ζ, ζ, 0)": {"ζ = 0": [0, 0, 0, 13, 27, 27, 27, 33, 33, 33, 43, 47, 49, 49, 52, 57, 58, 58, 59, 60, 61, 61, 63, 64, 64, 66, 67, 70, 70, 72, 75, 79, 126, 127, 151, 152, 161, 161, 161, 165, 202, 205, 206, 206, 210, 210, 212, 212, 223, 227, 236, 241, 241, 242, 249, 253, 419, 419, 419, 419], "ζ = 1/4*": [11, 12, 17, 19, 23, 23, 29, 31, 32, 34, 45, 46, 49, 54, 54, 54, 56, 58, 60, 60, 60, 61, 62, 62, 65, 65, 68, 70, 71, 71, 76, 78, 126, 127, 152, 152, 161, 161, 161, 163, 203, 204, 206, 206, 210, 210, 212, 212, 224, 228, 229, 234, 246, 248, 249, 253, 419, 419, 419, 419], "ζ = 1/2": [18, 18, 20, 20, 27, 27, 27, 27, 31, 31, 47, 47, 50, 50, 56, 56, 57, 57, 58, 58, 60, 60, 61, 61, 64, 64, 69, 69, 71, 71, 77, 77, 127, 127, 152, 152, 161, 161, 161, 161, 204, 204, 205, 205, 210, 210, 212, 212, 224, 224, 230, 230, 248, 248, 252, 252, 419, 419, 419, 419]}, "(0, 0, ζ)": {"ζ = 0": [0, 0, 0, 13, 27, 27, 27, 33, 33, 33, 43, 47, 49, 49, 52, 57, 58, 58, 60, 60, 61, 61, 63, 64, 64, 66, 66, 70, 70, 72, 78, 79, 126, 127, 151, 151, 161, 161, 161, 161, 202, 205, 206, 206, 210, 210, 212, 212, 223, 227, 227, 241, 241, 241, 242, 249, 419, 419, 419, 687], "ζ = 1/4*": [29, 29, 30, 31, 31, 36, 46, 46, 46, 50, 50, 54, 54, 54, 55, 59, 60, 60, 60, 64, 64, 65, 65, 65, 69, 69, 74, 79, 126, 127, 132, 132, 151, 151, 154, 157, 165, 170, 170, 171, 198, 199, 200, 200, 206, 206, 209, 212, 217, 219, 219, 228, 229, 229, 230, 230, 539, 539, 584, 682], "ζ = 1/2": [40, 40, 41, 41, 42, 42, 46, 46, 50, 50, 52, 52, 58, 58, 60, 60, 61, 61, 62, 62, 67, 67, 68, 68, 68, 68, 81, 81, 124, 124, 127, 127, 150, 150, 156, 156, 189, 189, 192, 192, 192, 192, 194, 194, 211, 211, 216, 216, 217, 217, 221, 221, 243, 243, 246, 246, 596, 596, 659, 659]}}, "density_of_states": {"bin_width_cm-1": 40, "percent_of_modes": [9, 38, 2, 13, 8, 21, 2, 0, 0, 0, 1, 1, 1, 1, 2, 1, 1, 0]}, "mean_frequency_cm-1": 149, "mean_frequency_by_element_cm-1": {"U": 132, "O": 312, "Br": 100}, "debye_temperature_of_the_mean_frequency_K": 285, "widest_gap_cm-1": 166, "branch_groups": [{"branches": 56, "range_cm-1": [0, 253], "kinetic_energy_percent": {"Br": 64, "U": 21, "O": 15}}, {"branches": 4, "range_cm-1": [419, 687], "kinetic_energy_percent": {"O": 96}}], "zero_point_energy_meV_per_atom": 27.7, "vibrational_free_energy_meV_per_atom": {"50 K": 26, "100 K": 18, "200 K": -9, "298 K": -48, "600 K": -210, "1000 K": -483}, "vibrational_entropy_J_per_K_mol_atoms": {"50 K": 9.1, "100 K": 19.3, "200 K": 33.2, "298 K": 42.3, "600 K": 59.1, "1000 K": 71.7}, "isochoric_heat_capacity_J_per_K_mol_atoms": {"50 K": 11.6, "100 K": 17.7, "200 K": 22.0, "298 K": 23.4, "600 K": 24.5, "1000 K": 24.8}, "isochoric_specific_heat_at_298_K_J_per_g_K": 0.237, "mean_on_site_force_constant_N_per_m": {"U": 359, "O": 122, "Br": 68}, "rms_displacement_along_one_axis_at_298_K_Å": {"U": 0.117, "O": 0.149, "Br": 0.168}, "rms_displacement_along_one_axis_at_0_K_Å": {"U": 0.033, "O": 0.07, "Br": 0.056}, "rms_displacement_by_axis_at_298_K_Å": {"U": {"c": 0.068, "perpendicular to c": 0.135}, "O": {"c": 0.08, "perpendicular to c": 0.174}, "Br": {"c": 0.174, "perpendicular to c": 0.165}}}, "structure": {"cell": {"a": 12.056, "c": 4.09}, "sites": [["U", "4f", 0.1275, 0.1275, 0], ["O", "4g", 0.3787, 0.6213, 0], ["Br", "4g", 0.1098, 0.8902, 0], ["Br", "8i", 0.1159, 0.3463, 0]], "relaxed_in": "r²SCAN+rVV10", "starting_structure": "a guess, made by putting other elements into another crystal's structure, and relaxing or resizing it with learned potentials"}, "ground_state": {"method": "r²SCAN+rVV10", "program": "dft", "energy_above_hull_meV_per_atom": 6, "magnetic_order": "antiferromagnetic"}, "notes_on_the_results": {"notes": ["The zone's boundary is listed only where a wave doubles the cell. The softest mode there has 48% of its kinetic energy on Br and 48% on U, and moves the atoms mostly perpendicular to c.", "The displacements are rough, since they rest on long waves that slide layers, chains or molecules past one another.", "The forces are those of its calculated antiferromagnetic order at 0 K.", "The remaining notes are on the crystal's structure and ground state.", "The crystal's relaxation moved far from the starting structure.", "The crystal lies 6 meV per atom above another structure of this formula, one built by analogy with a form of PaOBr₃, in space group C2/m.", "The ground state's band edges weren't searched for again with spin–orbit coupling, so its gap with that may be too wide."]}, "run_times": {"this_property": ["r²SCAN+rVV10 single point, 74 runs (spin-polarised): from 2.3 min (40 atoms, 24 k-points) to 40 min (80 atoms, 12 k-points) on 16 vCPUs, summing to 23 h.", "PBEsol+U single point, 2 runs (40 atoms, 8 k-points, spin-polarised): 2.2 to 3.6 min each on 4 vCPUs (Intel Xeon).", "PBEsol+U search for the lowest filling of the orbitals (40 atoms, 2 k-points, spin-polarised, light settings): 4.8 min on 4 vCPUs (Intel Xeon).", "PBEsol+U relaxation, 2 runs (40 atoms, spin-polarised): 2.4 min (8 k-points, 10 steps) and 2.5 min (45 k-points, 2 steps) on 16 vCPUs (AMD EPYC).", "PBEsol+U single point with band energies, 2 runs (40 atoms, 45 k-points, spin-polarised): 2.6 min (bands at 12 k-points) and 4.2 min (bands at 30 k-points) on 16 vCPUs (AMD EPYC).", "PBEsol+U DFPT permittivity and Born charges with their ground state (40 atoms, 16 k-points, 16-point k-mesh for the field's response in a reduced basis, spin-polarised): 14 min on 32 vCPUs (Intel Xeon).", "phonopy, phonon spectrum and thermal properties from given force constants (20 atoms): 3 s on 4 vCPUs (AMD EPYC).", "phonopy, phonon density of states from given force constants (20 atoms): 2 s on 4 vCPUs (AMD EPYC).", "phonopy, phonon dispersion from given force constants (20 atoms): 2 s on 4 vCPUs (AMD EPYC).", "Together these used 377 vCPU-hours."]}}